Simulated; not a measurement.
{"formula": "Sr2Cu2Sn3", "space_group": "Cmcm", "property": "plasma frequency and Fermi velocity", "method": {"name": "r²SCAN", "program": "The DFT code and BoltzTraP2 26.3.1", "known_error": "In our tests on 28 metals, its plasma frequencies missed the measured ones by 13% in the median and were mostly too high, most of all in the magnets Fe and FeSn, at 1.7 and 2.6 times the measured."}, "notes": ["BoltzTraP2 interpolated the bands from 288 irreducible k-points. The sums over the Fermi surface are at 300 K, without spin–orbit coupling. The plasma frequency is Drude's, unscreened. All electrons are taken to have one mean free path λ, which isn't calculated. Correlations that make electrons heavier are left out."], "values": {"plasma_frequency_eV": 3.29, "rms_fermi_velocity_1e5_m_per_s": 5.2, "resistivity_times_mean_free_path_1e-16_ohm_m2": 26.1, "lowest_plasma_frequency_eV": 2.26, "highest_plasma_frequency_eV": 3.95, "resistivity_times_mean_free_path_along_best_axis_1e-16_ohm_m2": 17.7, "resistivity_times_mean_free_path_along_worst_axis_1e-16_ohm_m2": 50.1}, "structure": {"cell": {"a": 4.769, "b": 20.233, "c": 7.354}, "sites": [["Sr", "4c", 0, 0.0528, 0.25], ["Sr", "4c", 0, 0.8354, 0.25], ["Cu", "8f", 0, 0.3112, 0.5774], ["Sn", "4c", 0, 0.2238, 0.25], ["Sn", "8f", 0, 0.4326, 0.06]], "relaxed_in": "r²SCAN", "starting_structure": "a calculated one from the Alexandria database"}, "ground_state": {"method": "r²SCAN", "program": "dft", "energy_above_hull_meV_per_atom": 85, "magnetic_order": "none"}, "notes_on_the_results": {"notes": ["The plasma frequency is 3.95 eV along a, 3.42 along b and 2.26 along c, with a root mean square of 3.29. On their own k-mesh, these sums have 0.39 states per eV and atom at the Fermi level.", "The resistivity times λ is 17.7 × 10⁻¹⁶ Ω m² along a, 26.1 along b and 50.1 along c, with a harmonic mean of 26.1."]}, "run_times": {"this_property": ["r²SCAN single point with band energies, 5 runs (14 atoms, 120 k-points): from 20 s (bands at 51 k-points) to 1.7 min (bands at 320 k-points) on 16 vCPUs (Intel Xeon), summing to 5.1 min.", "BoltzTraP2, band interpolation and Boltzmann transport, 3 runs (14 atoms, 6 bands): from 3 s (51 irreducible k-points) to 3 s (288 irreducible k-points) on 4 vCPUs (AMD EPYC), summing to 9 s.", "Together these used 82 vCPU-minutes."]}}